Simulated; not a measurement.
{"formula": "BaCl2·H2O", "space_group": "Pnma", "property": "point defect", "of": {"defect": "O vacancy"}, "method": {"name": "r²SCAN supercell at one k-point, searched from several starting structures in PBEsol, corrected for its size, and set against HSE06's band edges", "program": "VASP 6.6.1, with our DFT code for the band edges and the permittivity, and pydefect 0.10.1 for the correction", "known_error": "Seven anion vacancies' levels were 0.6 eV from measured ones on average; formation energies were 0.5 eV off for Schottky and Frenkel pairs, nearly all in halides, and a like calculation of neutral oxygen vacancies was 0.8 eV off."}, "notes": ["Charges from +2 to 0 were calculated, in a supercell of 72 atoms whose images lie 10.2 Å apart. There, at one mean-value k-point, away from Γ, VASP relaxed eight defect structures with PBEsol, and then, with r²SCAN, the best at each charge that the defect held. A relaxation stops, often at its first step in the second functional, once it is predicted to gain under 4 meV more in the first or 8 meV in the second, and that gain is counted. One that runs out of steps may have up to 50 meV left. The size correction (after Kumagai and Oba) uses a static permittivity of 7.0 to 11.5 by axis.", "The remaining notes are on the crystal's structure and ground state.", "The gap in r²SCAN is typically 20 to 30% too narrow, by our tests."], "caution": "Some of these results are doubtful; see the notes after them.", "structure": {"cell": {"a": 11, "b": 4.515, "c": 9.124}, "sites": [["Ba", "4c", 0.1916, 0.25, 0.1013], ["O", "4c", 0.1535, 0.25, 0.5912], ["H", "4c", 0.0824, 0.25, 0.6551], ["H", "4c", 0.1185, 0.25, 0.494], ["Cl", "4c", 0.3783, 0.25, 0.8297], ["Cl", "4c", 0.3967, 0.25, 0.377]], "relaxed_in": "r²SCAN", "starting_structure": "a calculated one from the Materials Project"}, "values": {"host_band_gap_eV": 6.62, "stable_charges": [2, 0], "further_charges_may_be_stable": true, "transition_levels": [{"charges": "+2/0", "above_valence_band_eV": 1.83, "below_conduction_band_eV": 4.78}], "formation_energy_with_fermi_level_at_valence_band_top_eV": {"+2": -1.97, "0": 1.7}, "formation_energy_with_fermi_level_in_mid_gap_eV": 1.7, "growth_for_these_energies": {"favours_the_defect": "most", "chemical_potentials_from_elements_at_0_K_eV": {"O": -1.76}, "in_equilibrium_with": ["H₂ gas at 1000 K and 1 bar", "solid BaCl₂ from the Materials Project", "solid BaCl₂·2H₂O from the Materials Project"]}, "opposite_growth": {"chemical_potentials_from_elements_at_0_K_eV": {"O": -1.1}, "in_equilibrium_with": ["O₂ gas at 1000 K and 1 bar"], "adds_to_formation_energy_eV": 0.66}}, "ground_state": {"method": "r²SCAN", "program": "our DFT code", "energy_above_hull_meV_per_atom": 1, "magnetic_order": "none"}, "notes_on_the_results": {"notes": ["Aligned by the mean electrostatic potential, HSE06's valence-band top lies 0.56 eV below r²SCAN's, and its conduction-band bottom 0.16 eV above r²SCAN's, whose gap is 5.89 eV with the supercell's settings. Unless it is said below, a deep level stays put while those edges move, so its depth changes by that edge's shift.", "The level (+2/0) takes more than one electron at once (negative U), and there the charge +1 lies 1.73 eV higher.", "At a charge of +2, one H atom nearby moves 2.7 Å away from the site, and then has 1 O at 1.05 Å. At a charge of 0, its 2 nearest H (at first 0.97 Å away) move about 0.6 Å inwards.", "These energies put the crystal 1 meV per atom above its competing phases of other formulas, which is within the functional's error, so it is taken as level with them, which narrows the chemical potentials' range or fixes them.", "No run was made at a negative charge, since the search stops where PBEsol shows no level of the defect's own for more electrons, so such a state isn't ruled out.", "With the Fermi level at the valence-band top, the formation energy is 1.59 eV at a charge of +1. By these runs that charge is never stable.", "Cl₂, H₂ and O₂ are taken as no richer than at 1000 K and 1 bar, and all else is at 0 K. With the Fermi level less than 0.98 eV above the valence-band top its energy is below zero, so it would form until it had pushed the Fermi level back.", "Only the nearest neighbours are listed, so longer bonds may be left out. HSE06 often makes so wide a gap too narrow, by a few tenths of an eV or, in the widest, by over 2 eV, so levels may lie further from one edge or both than is given, and one just inside the true gap may be missed. The edges' error also passes into the formation energies of charged states, and of those with a shallow or localised carrier."]}, "run_times": {"this_property": ["Our DFT code, r²SCAN single point (24 atoms, 24 k-points): 13 s on 4 vCPUs (AMD EPYC).", "Our DFT code, HSE06 single point with band energies (24 atoms, 12 k-points, bands at 2 k-points): 88 s on 16 vCPUs (AMD EPYC).", "Our DFT code, r²SCAN single point with band energies (24 atoms, 48 k-points, bands at 4 k-points): 22 s on 4 vCPUs (AMD EPYC).", "Our DFT code, r²SCAN DFPT Γ-point phonons, permittivity and Born charges with their ground state (24 atoms, 24 k-points, further k-points of its own for the field's response): 49 s on 16 vCPUs (AMD EPYC).", "pydefect, finite-size charge corrections, 6 runs: 2 to 4 s each on 4 vCPUs (AMD EPYC), summing to 16 s.", "Its runs, timed or not, include those on the perfect crystal, and any on an element, but not those behind its hull of competing phases."]}}